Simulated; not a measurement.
{"step": "Ti(CH3)2(Cp)* → Ti(CH3)2* + (Cp)*", "abbreviations": {"Cp": "cyclopentadienyl, C5H5"}, "face": "C49-TiSi₂(021)", "about": "Part of a network of reactions for the thermal atomic layer deposition of TiSi2 on itself. The slab was cut from the crystal at rev-vdW-DF2's lattice (a = 3.537, b = 13.585, c = 3.572 Å), and is 8.6 Å thick, with its lowest 56% of atoms held and Si outermost. In rev-vdW-DF2 it had the lowest surface energy, by only 0.1%, of 34 endings of 9 low-index faces that aren't polar, each in its smallest cell, at chemical potentials midway between those of the film's equilibria with its two neighbouring solids. In rev-vdW-DF2's tests of this slab with Cl, CO and an adatom, a finer k-mesh than the energies' moved an energy of adsorption by up to 0.010 eV (0.7%), a wider cell (where the site was the same) by 0.01 eV (0.8%), and more held layers by 0.04 eV (3.3%), where the percentages are of those energies' mean size. By rev-vdW-DF2's static energies this ending would take up more Si even at the film's Si-poor limit, so a lone fragment here binds to a face that would probably be partly covered. The solid TiSi2 of a cycle's reactions is the usual form, against which this one's static energy is -0.015 eV an atom in rev-vdW-DF2. The film is taken to be this form of the crystal, though it may grow in another, or be amorphous.", "method": "Plane-wave PAW DFT in our DFT code. rev-vdW-DF2 made the structures and vibrations, from starts that learned potentials proposed, and r²SCAN+rVV10, optB88-vdW and RPBE are single points on those structures. optB88-vdW is close kin to rev-vdW-DF2, so their agreement shows little, and RPBE has no dispersion, so it binds large fragments too weakly. A star marks what is adsorbed. Each fragment is alone in its cell on a clean face, where a film that grows is crowded and rough. Energies are electronic, with no zero-point energy unless they say so. The slab is Ti30Si60, with its lowest 50 atoms held, in a cell of 1.36 nm² by 25 Å, with a dipole correction. Its k-mesh is 2×2 shifted for structures and 3×3 for energies, which are extrapolated from a Gaussian smearing of 0.2 eV. Each energy had a search for lower electronic states. rev-vdW-DF2's also tested for a magnet, and the other methods have spin only where it found one. Wavenumbers are with the slab held still, so by the reduced mass the stretch of a bond to one of its atoms is too low, by up to about half where that atom is much the lighter. Reactants and products are each at their lowest found, and apart, from runs that aren't among those timed here. Atoms count as bonded within 1.22 times the sum of their covalent radii plus 0.1 Å, and hollows of different stacking aren't told apart.", "search": "The learned potential PET-MAD began 32 scans, and refined the lowest, which it also tried at 24 other places. Another learned potential climbed from 32 copies of the lowest tops. DFT tried 3 of the lowest paths, and a lower one may exist. Moves between sites and conformers are taken to be faster than the step. One calculator jumped between all these structures, which is the likely cause of any warning on its trajectory's energy.", "known_errors": ["Against 15 barriers of small molecules on Ru, Rh, Ir and NiAl, derived from measurements (three are those of functionals that match molecular beams, one of them RPBE), the mean absolute error was 0.41 eV (46% of the mean size) in rev-vdW-DF2, 0.50 (55%) in r²SCAN+rVV10, 0.35 (39%) in optB88-vdW and 0.16 (18%) in RPBE. On average rev-vdW-DF2 put the 7 from the gas 0.56 eV (77%) too low, the 5 splittings on the surface 0.29 eV (31%) too low and the 3 recombinations 0.28 eV (22%) too high. In rev-vdW-DF2, 29 differences between them of over 0.2 eV (0.87 on average) were 58% off, and 86% had the right sign. So rev-vdW-DF2 missed our pass mark (0.2 eV and 25%, with differences under 50% off and 85% right in sign). RPBE met it. Trends between faces are barely tested. No measured case had a halogen, a precursor or a large ligand, or was on Mo or a silicide.", "In all 26 whole reactions that were checked against tabulated enthalpies (of metal halides, carbonyls and RuO₄), all four methods put the way from the gaseous precursor to the film too far uphill, by a mean 1.6 to 1.9 eV a molecule (47% to 57% of the mean size). Their spread doesn't show this error, and how it's shared among the steps is unknown.", "A random 162 steps were searched again on PET-MAD alone, about three times as hard and from another seed. In rev-vdW-DF2 its top was over 0.1 eV lower (about 14% of a typical barrier) in 24, and that much higher in 11. Only 10 of the lower ones were converged saddles that lead to the products, and those were at most 0.5 eV lower.", "As a test of the program alone, VASP made r²SCAN+rVV10 single points on the same structures for 1099 steps of smaller fragments without spin. Its barriers differed from our DFT code's by a mean 0.004 eV (0.6% of their mean size), and by at most 0.03."], "outcome": "The top is a saddle that was converged on DFT's forces, with a negative curvature along its mode. DFT relaxations from its two sides gave the structures before and after it. Those could stop at 0.05 eV/Å, so either may be a shelf and no true minimum.", "top_above_the_reactants_eV": {"rev-vdW-DF2": 1.68, "r²SCAN+rVV10": 1.79, "optB88-vdW": 1.63, "RPBE": 1.56, "range": "0.23 eV, 14% of their mean size (0.16 eV without RPBE)"}, "reaction_energy_eV": {"rev-vdW-DF2": 0.39, "r²SCAN+rVV10": 0.44, "optB88-vdW": 0.49, "RPBE": 0.53, "range": "0.14 eV, 30% of their mean size (0.10 eV without RPBE)", "signs": "agree"}, "rates": {"about": "By transition-state theory, at kT/h over the highest in free energy of the top and the two sides, with no tunnelling, diffusion or count of equivalent paths. Where two fragments meet, a constant is per site, and is to be multiplied by both coverages. The adsorbate's atoms vibrate harmonically on a rigid slab, with imaginary modes and those under 50 cm⁻¹ raised to that, which understates the entropy of what is loosely bound.", "°C": [200, 300, 400], "forward": {"rev-vdW-DF2_zero_point_change_to_the_top_eV": -0.08, "rev-vdW-DF2_prefactor_over_the_top_at_300_°C_per_s": "4.5e+13", "log10_rate_constant_per_s": {"rev-vdW-DF2": [-3.4, -0.4, 1.8], "r²SCAN+rVV10": [-4.6, -1.3, 1.0], "optB88-vdW": [-2.9, 0.1, 2.2], "RPBE": [-2.1, 0.7, 2.7], "range": [2.5, 2.0, 1.7], "range_without_RPBE": [1.7, 1.4, 1.2]}}, "backward": {"rev-vdW-DF2_zero_point_change_to_the_top_eV": -0.08, "rev-vdW-DF2_prefactor_over_the_top_at_300_°C_per_s": "6.3e+13", "log10_rate_constant_per_s": {"rev-vdW-DF2": [0.8, 3.2, 4.8], "r²SCAN+rVV10": [0.2, 2.6, 4.4], "optB88-vdW": [2.4, 4.4, 5.9], "RPBE": [3.6, 5.5, 6.8], "range": [3.4, 2.9, 2.4], "range_without_RPBE": [2.2, 1.8, 1.5]}}}, "in_rev-vdW-DF2": {"apart": {"Ti(CH3)2(Cp)*": "Ti to 2 Si; C to 1 Si", "Ti(CH3)2*": "Ti to 4 Si and 2 Ti; C to 1 Si (×2)", "(Cp)*": "C to 1 Si"}, "along_the_path": {"before": {"eV_against_the_top_on_the_structures_mesh": -1.27, "parting_Ti1–C18_Å": 2.39, "bonded": "Ti to 2 Si; C to 1 Si"}, "top": {"eV_against_the_top_on_the_structures_mesh": 0.0, "parting_Ti1–C18_Å": 3.14, "bonded": "Ti to 2 Si and 1 Ti; C to 1 Si (×2)"}, "after": {"eV_against_the_top_on_the_structures_mesh": -0.17, "parting_Ti1–C18_Å": 4.7, "bonded": "Ti to 2 Si and 1 Ti; C to 1 Si (×2)"}}, "at_the_top": {"bonds_to_the_slab_Å": {"Ti1–Si(s)": [2.45, 2.53], "Ti1–Ti(s)": [2.76], "C2–Si(s)": [2.1], "C14–Si(s)": [2.02]}, "own_bonds_Å": {"Ti1–C2": 2.28, "Ti1–C6": 2.1, "C10–C12": 1.37, "C12–C14": 1.48, "C14–C16": 1.48, "C10–C18": 1.45, "C16–C18": 1.38}, "bader_charge_e": -0.31, "bader_charges_e": {"Ti1": 1.33, "C2": -0.67, "C6": -0.49, "C10": -0.03, "C12": -0.06, "C14": -0.51, "C16": -0.06, "C18": -0.09}, "work_function_eV": {"clean": 4.95, "with_it": 4.24}, "d_band_centre_of_the_bonded_atoms_when_clean_eV": 1.01, "largest_move_of_a_slab_atom_Å": 0.19, "wavenumbers_cm-1": "45i 58 63 76 87 101 108 114 144 165 190 193 221 249 283 364 381 422 503 561 595 610 665 708 741 797 804 866 884 896 957 973 1028 1066 1080 1094 1187 1207 1266 1346 1352 1363 1367 1396 1413 1505 2821 2889 2968 2969 2980 2996 3018 3050 3109 3116 3129", "structure_Å": "Ti1 0.00 0.00 1.52; C2 -0.80 2.04 2.13; H3 -1.28 1.30 2.82; H4 0.13 2.43 2.56; H5 -1.52 2.87 2.11; C6 -0.43 -1.50 2.93; H7 0.16 -1.30 3.84; H8 -1.50 -1.52 3.19; H9 -0.15 -2.49 2.53; C10 3.77 0.40 2.81; H11 3.87 -0.59 3.26; C12 4.74 1.07 2.11; H13 5.76 0.75 1.94; C14 4.17 2.34 1.60; H15 4.78 3.26 1.69; C16 2.81 2.39 2.17; H17 2.14 3.24 2.05; C18 2.58 1.22 2.85; H19 1.68 0.97 3.43; Ti(s) -0.68 -0.58 -1.08; Si(s) -0.94 1.83 0.05; Si(s) 1.90 -0.49 0.05; Si(s) 3.91 1.97 -0.36"}}, "notes_on_the_results": {"doubts": ["Ti(CH3)2* is 0.12 eV higher in rev-vdW-DF2 in the lowest pose found with no bond past the usual limit."]}, "run_times": ["a search for a fragment's poses with the learned potential PET-MAD (109 atoms): 1,065 s on 16 vCPUs (AMD EPYC).", "a search for a step's saddles with the learned potential PET-MAD (109 atoms): 5,199 s on 16 vCPUs (Intel Xeon).", "rev-vdW-DF2 search for a saddle and its ends in our DFT code, with the learned potential PET-MAD choosing the steps, 4 runs (109 atoms): 794 to 1,538 s each on 16 vCPUs (AMD EPYC, Intel Xeon).", "rev-vdW-DF2 relaxation of a slab in our DFT code (90 atoms): 52 s on 16 vCPUs (Intel Xeon).", "rev-vdW-DF2 single point on a slab in our DFT code, with a search for lower electronic states, 3 runs (90 to 109 atoms): 31 to 323 s each on 16 vCPUs (AMD EPYC, Intel Xeon).", "r²SCAN+rVV10 single point on a slab in our DFT code, with a search for lower electronic states, 2 runs (90 to 109 atoms): 119 to 178 s each on 16 vCPUs (AMD EPYC).", "optB88-vdW single point on a slab in our DFT code, with a search for lower electronic states, 2 runs (90 to 109 atoms): 33 to 339 s each on 16 vCPUs (AMD EPYC, Intel Xeon).", "RPBE single point on a slab in our DFT code, with a search for lower electronic states, 2 runs (90 to 109 atoms): 44 to 56 s each on 16 vCPUs (AMD EPYC).", "searches for saddles and their ends with a learned potential, and not DFT (109 atoms): 37 s on one shared H100.", "rev-vdW-DF2 force constants of an adsorbate by finite differences in our DFT code, 4 runs (109 atoms): 509 to 1,201 s each on 16 vCPUs (AMD EPYC, Intel Xeon)."]}